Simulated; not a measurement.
{"formula": "ZnCr2Se2S2", "space_group": "F-43m", "property": "band gap and magnetic moments under pressure", "method": {"name": "r²SCAN, from cells of slightly less and more volume with the shape and atoms relaxed, at 0 K", "program": "dft", "known_error": "In our tests of r²SCAN on nine mostly stiff crystals without moments, the gap's dE/d ln V was on average 1.0 eV from the measured one and its dE/dP 7 meV per GPa, though a soft crystal's error per GPa can be many times that, and those tests say nothing of a magnet's slopes."}, "notes": ["The remaining notes are on the crystal's structure and ground state.", "r²SCAN can choose the wrong magnetic order, or give one to a crystal that really has none."], "caution": "Some of these results are doubtful; see the notes after them.", "structure": {"cell": {"a": 10.255}, "sites": [["Zn", "4a", 0, 0, 0], ["Zn", "4c", 0.25, 0.25, 0.25], ["Cr", "16e", 0.6199, 0.6199, 0.6199], ["Se", "16e", 0.8652, 0.8652, 0.8652], ["S", "16e", 0.3839, 0.3839, 0.3839]], "relaxed_in": "r²SCAN", "starting_structure": "a calculated one from the Materials Project"}, "values": {"gap_slope_with_pressure_meV_per_GPa": 2.0, "gap_slope_with_log_volume_eV": -0.17, "least_direct_gap_slope_with_log_volume_eV": null, "log_moment_slope_with_log_volume": 0.4, "hydrostatic_bulk_modulus_GPa": 85.0}, "ground_state": {"method": "r²SCAN", "program": "dft", "energy_above_hull_meV_per_atom": 11, "band_gap_eV": 1.35, "magnetic_order": "antiferromagnetic"}, "notes_on_the_results": {"notes": ["With 2% less and more volume (steps of 0.02 in ln V), and the shape and atoms relaxed, in the same magnetic order, the pressure changes by +1.77 and −1.63 GPa, which is a bulk modulus of 85.0 GPa.", "The r²SCAN gap changes by +2 meV when squeezed and by −5 meV when stretched, so dE/d ln V is −0.17 eV and dE/dP is 2.0 meV per GPa. The two sides differ, so that slope is rough.", "The least direct gap changes by −51 meV when squeezed and by +42 meV when stretched. Those make no single slope. The squeezed side alone gives a dE/d ln V of 2.56 eV and the stretched side 2.10, and neither counts as a result.", "The integral of the spin density's size, which is 0.97 μB per atom, changes by −0.80% when squeezed and by +0.81% when stretched, so d ln m/d ln V is 0.40.", "A slope of under 1 eV in the volume is within the method's error, so even its sign is unsure.", "The remaining notes are on the crystal's structure and ground state.", "In its magnetic order, a distortion strains the crystal by up to 0.3% and shifts atoms by up to 0.01 Å, which is averaged out in the structure that is given.", "Without a U, the gap in r²SCAN of a compound with moments on an open d shell can be several times too narrow."]}, "run_times": {"this_property": ["r²SCAN relaxation in a fixed cell, 7 runs (28 atoms, 72 k-points, spin-polarised): from 39 s (2 steps) to 1.7 min (5 steps) on 16 vCPUs (AMD EPYC), summing to 6.9 min.", "r²SCAN single point with band energies, 3 runs (28 atoms, 72 k-points, bands at 21 k-points, spin-polarised): 46 to 62 s each on 16 vCPUs (AMD EPYC), summing to 2.7 min.", "Together these used 2.6 vCPU-hours."]}}